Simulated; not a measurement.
{"title": "Oxidant's insertion, on hydroxylated α-Al₂O₃(0001), with 15.3 bridging OH per nm²: first AlEt₃ monomer binds at O–H and loses Et as C₂H₆; and in this step H₂O₂ puts one oxygen into the grafted atom's bond to Et", "sort": "oxidant's insertion", "process": "Steps of this sort occur in a co-reactant's half-cycle of atomic layer deposition. These molecules and this surface are one of many combinations that were calculated for comparison, and need not be a working process.", "equation": "O–AlEt₂* + H₂O₂ → O–AlEt(OEt)* + H₂O", "notation": "A star marks what is bound to the surface. The atoms before a grafted atom count the surface's hydrogens that its ligands have taken, and it may be bonded to more. Et is ethyl.", "surface": "hydroxylated α-Al₂O₃(0001), with 15.3 bridging OH per nm², carrying the product of O–H* + AlEt₃ → O–AlEt₂* + C₂H₆. Its Al atom is bonded to one O and one OH of the face's own", "molecules": ["AlEt₃, triethylaluminium", "H₂O₂, hydrogen peroxide"], "series": [{"series": "on several surfaces: first AlEt₃ monomer binds at X–H and loses Et as C₂H₆; and in this step H₂O₂ puts one oxygen into the grafted atom's bond to Et", "what_changes": "the surface", "here": "hydroxylated α-Al₂O₃(0001), with 15.3 bridging OH per nm²"}, {"series": "on hydroxylated α-Al₂O₃(0001), with 15.3 bridging OH per nm²: first AlL₃ binds at O–H and loses L as HL; and in this step H₂O₂ puts one oxygen into the grafted atom's bond to L", "what_changes": "the ligand L", "here": "Et"}, {"series": "on hydroxylated α-Al₂O₃(0001), with 15.3 bridging OH per nm²: first AlEt₃ monomer binds at O–H and loses Et as C₂H₆; and in this step a molecule puts one oxygen into the grafted atom's bond to Et", "what_changes": "the molecule", "here": "H₂O₂"}], "method": {"slab": "The slab was cut from the bulk crystal, with 4 Al–O₃–Al layers, of which the lowest is held. Each outer Al was replaced by three H. Its back is bare and relaxed. The cell has r²SCAN+rVV10's own lattice constants. For this record DFT relaxed all but the 35 held atoms of the slab's 168 (Al₅₀C₄H₃₀O₈₄), in a periodic cell of 12.58 by 12.58 Å at 120° (1.37 nm²) that is 25 Å high.", "dft": "Plane-wave PAW DFT in our DFT code, with a cutoff of 540 eV (around which the plane waves fade out), the Γ point alone, Gaussian smearing of 0.01 eV and a dipole correction. Each gas is one molecule in a box, at the same cutoff. Structures were converged on r²SCAN+rVV10's own forces, to 0.03 eV/Å unless a doubt says otherwise, by our optimiser, in which a learned potential only chooses the next point. Each energy is then a single point with a search for lower electronic states, magnetic ones included. The values in HSE06-D3(BJ), rev-vdW-DF2, RPBE and ωB97M-V are such single points on r²SCAN+rVV10's structures, and not those methods' own minima or saddles. RPBE has no dispersion term, so can put a state that dispersion binds, as it does a large adsorbed molecule, far too high.", "search": "Paths were searched with the potential PET-MAD (PET-MAD-S 1.6, learned from r²SCAN without spin), with D3(BJ) added. From 2 choices of reacting atoms it relaxed 288 poses with the bonds half made, tried to climb from 35 of them to saddles, and drove the bonds from 52 other starts, and found 5 paths, repeats included. A second learned potential made 177 further searches for saddles and relaxed 200 poses of the adsorbed gas. 8 of the lowest paths were then tried in DFT. The record gives one that runs downhill from the gas if there is one, and otherwise the lowest, preferring those without side reactions. Each saddle has a negative curvature in DFT, and was followed down on both sides. A lower path, or another reaction altogether, may exist. Any barrier between the gas and the path's start wasn't searched for in DFT.", "zero_point_terms": "They are harmonic, from the vibrations of 18 atoms at and around the reacting bonds, with all the others held. Each is for r²SCAN+rVV10's own states, and needn't suit a method whose value is between others.", "warnings": "The optimiser's points go through the program's interface for dynamics, which can warn of a trajectory's energy whenever the search jumps to an unrelated structure. A real change of electronic state at a given structure shows against its single point, and is then listed as a doubt."}, "known_errors": ["This sort of step hasn't been checked against measurements. Where 17 of our saddles' energies from the gas were set against experiments, mostly for small molecules on silicon and metals, r²SCAN+rVV10 was off by 0.38 eV on average (70% of their mean size), and too low in 16. On the same structures the error was 0.30 eV (55%) in rev-vdW-DF2, 0.28 eV (51%) in RPBE.", "In 97 random steps of this kind, searched with one potential, a second search with twice the tries found a path more than 0.1 eV lower, or one with no barrier, in 16, where barriers averaged 0.9 eV. Three slower ones hadn't ended, and neither search can find a mechanism that wasn't among its routes.", "On our structures, mostly of non-metals, VASP's single points repeated 133 of r²SCAN+rVV10's barriers to 0.008 eV on average (1% of their mean size), and 159 reaction energies to 0.012 eV (1%). A finer k-mesh moved such values by under 0.01 eV on average (under 1%), and by 0.17 eV at most.", "Energies are electronic ones, extrapolated to no smearing, with no zero-point, thermal or entropy terms and no spin–orbit coupling. They hold for this slab and coverage, and the slab's size wasn't varied for this case."], "reacting_bonds": {"site_and_mechanism": "with the oxygen entering the bond", "bonds_to_form": ["Al154–O169", "C156–O169", "H171–O170"], "bonds_to_break": ["Al154–C156", "O169–O170", "O169–H171"]}, "outcome": "One saddle was found on the path. The path's largest rise is from the path's end to the products apart.", "values": [{"quantity": "barrier", "definition": "The energy of the saddle less that of the adsorbed complex. The path itself starts 0.23 eV above the latter, and no barrier between those two was calculated.", "eV": {"r²SCAN+rVV10": 0.31, "HSE06-D3(BJ)": 0.7, "rev-vdW-DF2": 0.32, "RPBE": 0.62, "ωB97M-V": 0.76}, "agreement": "The slab's 4 methods with dispersion span 0.45 eV, or 145% of r²SCAN+rVV10's value.", "zero_point_term_to_add_eV": {"r²SCAN+rVV10": -0.04}}, {"quantity": "saddle's energy from the gas", "definition": "The energy of the saddle less that of the reactants apart. It's negative where the saddle lies below the gas's level.", "eV": {"r²SCAN+rVV10": -0.56, "HSE06-D3(BJ)": -0.09, "rev-vdW-DF2": -0.5, "RPBE": 0.33, "ωB97M-V": -0.02}, "agreement": "The slab's 4 methods with dispersion agree on the sign, and span 0.54 eV, or 96% of r²SCAN+rVV10's value. RPBE, without dispersion, has the opposite sign to r²SCAN+rVV10.", "zero_point_term_to_add_eV": {"r²SCAN+rVV10": 0.02}}, {"quantity": "reverse barrier", "definition": "The energy of the saddle less that of the path's end.", "eV": {"r²SCAN+rVV10": 4.44, "HSE06-D3(BJ)": 4.82, "rev-vdW-DF2": 4.28, "RPBE": 4.49, "ωB97M-V": 4.91}, "agreement": "The slab's 4 methods with dispersion span 0.63 eV, or 14% of r²SCAN+rVV10's value.", "zero_point_term_to_add_eV": {"r²SCAN+rVV10": -0.09}}, {"quantity": "largest rise", "definition": "Each method's own largest rise from one state to a later one, between the reactants and the products, among the states that it calculated. In r²SCAN+rVV10 it's from the path's end to the products apart.", "eV": {"r²SCAN+rVV10": 0.5, "HSE06-D3(BJ)": 0.7, "rev-vdW-DF2": 0.46, "RPBE": 0.62, "ωB97M-V": 0.76}, "agreement": "The slab's 4 methods with dispersion span 0.30 eV, or 60% of r²SCAN+rVV10's value.", "zero_point_term_to_add_eV": {"r²SCAN+rVV10": -0.09}}, {"quantity": "adsorption energy", "definition": "The energy of the adsorbed complex less that of the reactants apart. It's negative where the gas binds, before it reacts. Only places near the reacting sites were searched.", "eV": {"r²SCAN+rVV10": -0.87, "HSE06-D3(BJ)": -0.8, "rev-vdW-DF2": -0.82, "RPBE": -0.3, "ωB97M-V": -0.78}, "agreement": "The slab's 4 methods with dispersion agree on the sign, and span 0.09 eV, or 10% of r²SCAN+rVV10's value. RPBE, without dispersion, has the same sign as r²SCAN+rVV10.", "zero_point_term_to_add_eV": {"r²SCAN+rVV10": 0.07}}, {"quantity": "reaction energy", "definition": "The energy of the products apart less that of the reactants apart. It's negative where the step releases energy. The surface after was relaxed from this path's end, and may not be in its lowest form.", "eV": {"r²SCAN+rVV10": -4.5, "HSE06-D3(BJ)": -4.45, "rev-vdW-DF2": -4.32, "RPBE": -4.06, "ωB97M-V": -4.5}, "agreement": "The slab's 4 methods with dispersion agree on the sign, and span 0.18 eV, or 4% of r²SCAN+rVV10's value. RPBE, without dispersion, has the same sign as r²SCAN+rVV10.", "zero_point_term_to_add_eV": {"r²SCAN+rVV10": 0.02}}, {"quantity": "reaction energy before anything leaves", "definition": "The energy of the path's end less that of the reactants apart.", "eV": {"r²SCAN+rVV10": -5.0, "HSE06-D3(BJ)": -4.92, "rev-vdW-DF2": -4.78, "RPBE": -4.16, "ωB97M-V": -4.93}, "agreement": "The slab's 4 methods with dispersion agree on the sign, and span 0.22 eV, or 4% of r²SCAN+rVV10's value. RPBE, without dispersion, has the same sign as r²SCAN+rVV10.", "zero_point_term_to_add_eV": {"r²SCAN+rVV10": 0.11}}, {"quantity": "desorption energy of what leaves", "definition": "The energy of the products apart less that of the path's end. It includes the surface's relaxation afterwards, and no barrier to it was searched for.", "eV": {"r²SCAN+rVV10": 0.5, "HSE06-D3(BJ)": 0.47, "rev-vdW-DF2": 0.46, "RPBE": 0.1, "ωB97M-V": 0.44}, "agreement": "The slab's 4 methods with dispersion agree on the sign, and span 0.06 eV, or 12% of r²SCAN+rVV10's value. RPBE, without dispersion, has the same sign as r²SCAN+rVV10.", "zero_point_term_to_add_eV": {"r²SCAN+rVV10": -0.09}}], "rate_constants": {"about": "log₁₀ of rates in s⁻¹ over one saddle at one site, by harmonic transition-state theory. Each takes its method's energies, and r²SCAN+rVV10's quantum vibrations of the atoms that the zero-point terms cover, with those under 50 cm⁻¹ raised to that. The spread is that of the methods with dispersion. It isn't the whole error, since tunnelling, other paths, anharmonic motion and the other atoms' entropy are left out. None is given where a barrier is too low for the theory, or from a molecule that the method binds by under 3kT. They haven't been checked against measurements, and aren't rates of growth or etching.", "tables": [{"of": "From the gas over the saddle. It's for a free site and an ideal gas at 1 Torr, and holds while adsorbed molecules mostly desorb again. None is given where they would mostly fill the site.", "rates": [{"celsius": 100, "log10_per_second": {"r²SCAN+rVV10": null, "HSE06-D3(BJ)": 1.8, "rev-vdW-DF2": null, "RPBE": -3.9, "ωB97M-V": 0.9}}, {"celsius": 200, "log10_per_second": {"r²SCAN+rVV10": null, "HSE06-D3(BJ)": 1.6, "rev-vdW-DF2": null, "RPBE": -2.8, "ωB97M-V": 0.9}}, {"celsius": 300, "log10_per_second": {"r²SCAN+rVV10": null, "HSE06-D3(BJ)": 1.6, "rev-vdW-DF2": null, "RPBE": -2.1, "ωB97M-V": 1.0}}, {"celsius": 400, "log10_per_second": {"r²SCAN+rVV10": null, "HSE06-D3(BJ)": 1.5, "rev-vdW-DF2": 4.6, "RPBE": -1.6, "ωB97M-V": 1.0}}]}, {"of": "From the adsorbed complex over the saddle. The molecule can desorb instead, so this doesn't rank gases by how readily they react. Another stretch of the step rises by more than this barrier, so the whole step can be slower.", "rates": [{"celsius": 100, "log10_per_second": {"r²SCAN+rVV10": 8.3, "HSE06-D3(BJ)": 3.0, "rev-vdW-DF2": 8.2, "RPBE": 4.1, "ωB97M-V": 2.3}, "spread_in_decades": 6.0}, {"celsius": 200, "log10_per_second": {"r²SCAN+rVV10": 9.1, "HSE06-D3(BJ)": 5.0, "rev-vdW-DF2": 9.1, "RPBE": 5.8, "ωB97M-V": 4.4}, "spread_in_decades": 4.7}, {"celsius": 300, "log10_per_second": {"r²SCAN+rVV10": 9.7, "HSE06-D3(BJ)": 6.2, "rev-vdW-DF2": 9.6, "RPBE": 6.9, "ωB97M-V": 5.8}, "spread_in_decades": 3.9}, {"celsius": 400, "log10_per_second": {"r²SCAN+rVV10": 10.1, "HSE06-D3(BJ)": 7.1, "rev-vdW-DF2": 10.0, "RPBE": 7.7, "ωB97M-V": 6.7}, "spread_in_decades": 3.4}]}, {"of": "Backwards from the path's end over the saddle. The molecule can desorb instead, so this doesn't rank gases by how readily they react.", "rates": [{"celsius": 100, "log10_per_second": {"r²SCAN+rVV10": -46.8, "HSE06-D3(BJ)": -52.0, "rev-vdW-DF2": -44.6, "RPBE": null, "ωB97M-V": -53.1}, "spread_in_decades": 8.5}, {"celsius": 200, "log10_per_second": {"r²SCAN+rVV10": -34.3, "HSE06-D3(BJ)": -38.4, "rev-vdW-DF2": -32.6, "RPBE": null, "ωB97M-V": -39.2}, "spread_in_decades": 6.6}, {"celsius": 300, "log10_per_second": {"r²SCAN+rVV10": -26.1, "HSE06-D3(BJ)": -29.5, "rev-vdW-DF2": -24.7, "RPBE": null, "ωB97M-V": -30.2}, "spread_in_decades": 5.5}, {"celsius": 400, "log10_per_second": {"r²SCAN+rVV10": -20.4, "HSE06-D3(BJ)": -23.2, "rev-vdW-DF2": -19.2, "RPBE": null, "ωB97M-V": -23.9}, "spread_in_decades": 4.7}]}]}, "notes": ["A separate search over sites and conformers found no product of this equation alone that lies more than 0.05 eV below this path's."], "states": {"about": "All of these are r²SCAN+rVV10's, unless a key names another method. An atom's number is its place in the cell, and a bonded neighbour is any atom within about 1.3 times the sum of the covalent radii, which at a saddle can be a mere contact. Energies count from the surface before the step, with any arriving gas far away. An imaginary wavenumber is from DFT's curvature along a direction that the optimiser's model gave, so its size is a lower limit. Stiff vibrations are the harmonic ones above 1300 cm⁻¹, of the atoms around the reacting bonds alone. A slab's gap and edges are those of the whole thin slab at its k-points, surface states and underside included, so they aren't the material's own. Where a molecule has no bound empty level, its LUMO is a state of its box. The dipole is the whole cell's, and is positive where its positive end is on top.", "in_order": [{"state": "the surface before the step", "is": "a minimum", "lengths_Å": {"Al154–C156": 2.01}, "bonded_neighbours_Å": {"Al154": "O114 1.78, O128 1.89, C163 2.00, C156 2.01", "C156": "H161 1.10, H160 1.10, C155 1.54, Al154 2.01"}, "bader_charges_e": {"Al154": 2.47, "C156": -0.65}, "gap_eV": {"r²SCAN+rVV10": 4.56, "HSE06-D3(BJ)": 5.11}, "band_edges_from_the_vacuum_eV": {"r²SCAN+rVV10": {"highest_filled": -5.44, "lowest_empty": -0.88}, "HSE06-D3(BJ)": {"highest_filled": -6.03, "lowest_empty": -0.92}}, "dipole_e_Å": 0.39}, {"state": "the arriving gas", "is": "a molecule of H₂O₂", "lengths_Å": {"H171–O170": 1.88, "O169–O170": 1.45, "O169–H171": 0.97}, "stiff_vibrations_per_cm": [1332, 1444, 3758, 3761], "bonded_neighbours_Å": {"O169": "H171 0.97, O170 1.45", "O170": "H172 0.97, O169 1.45", "H171": "O169 0.97"}, "bader_charges_e": {"O169": -0.57, "O170": -0.57, "H171": 0.57}, "homo_lumo_gap_eV": {"r²SCAN+rVV10": 5.92, "HSE06-D3(BJ)": 7.33}}, {"state": "the adsorbed complex", "is": "a minimum off the path, the lowest that was found with the gas whole, which may lie at another site", "energy_eV": -0.87, "lengths_Å": {"H171–O170": 1.9, "O169–O170": 1.46, "O169–H171": 0.97, "H172–O130": 1.61, "O169–H136": 1.85}, "bonded_neighbours_Å": {"O130": "H152 0.98, Al111 1.84, Al102 1.95", "H136": "O116 0.97", "O169": "H171 0.97, O170 1.46", "O170": "H172 1.01, O169 1.46", "H171": "O169 0.97", "H172": "O170 1.01"}, "bader_charges_e": {"O130": -1.48, "H136": 0.61, "O169": -0.62, "O170": -0.63, "H171": 0.59, "H172": 0.63, "sum over the atoms from the gas": -0.03}, "gap_eV": {"r²SCAN+rVV10": 4.39, "HSE06-D3(BJ)": 5.28}, "dipole_e_Å": 0.27}, {"state": "the path's start", "is": "a minimum", "energy_eV": -0.64, "lengths_Å": {"Al154–O169": 2.25, "C156–O169": 2.79, "H171–O170": 1.91, "Al154–C156": 2.03, "O169–O170": 1.46, "O169–H171": 0.97}, "other_bonds_since_the_reactants": "O121–Al154 formed"}, {"state": "the saddle", "is": "a saddle", "energy_eV": -0.56, "lengths_Å": {"Al154–O169": 2.01, "C156–O169": 2.51, "H171–O170": 1.99, "Al154–C156": 2.11, "O169–O170": 1.63, "O169–H171": 0.97}, "angles_deg": {"C156–Al154–O169": 75, "O170–O169–Al154": 127, "H171–O169–Al154": 103, "Al154–C156–O169": 51, "O170–O169–C156": 164, "H171–O169–C156": 68, "O169–O170–H171": 29, "O169–H171–O170": 54}, "imaginary_wavenumber_per_cm": 278, "bonded_neighbours_Å": {"Al154": "O114 1.81, O169 2.01, O128 2.02, O121 2.20, C163 2.04, C156 2.11", "C156": "H161 1.10, H160 1.10, C155 1.52, Al154 2.11", "O169": "H171 0.97, O170 1.63, Al154 2.01", "O170": "H172 0.97, O169 1.63", "H171": "O169 0.97"}, "bader_charges_e": {"Al154": 2.51, "C156": -0.47, "O169": -0.78, "O170": -0.69, "H171": 0.61}, "gap_eV": {"r²SCAN+rVV10": 1.93, "HSE06-D3(BJ)": 2.84}, "dipole_e_Å": 0.17, "other_bonds_since_the_reactants": "O121–Al154 formed"}, {"state": "the path's end", "is": "a minimum", "energy_eV": -5.0, "lengths_Å": {"Al154–O169": 1.78, "C156–O169": 1.41, "H171–O170": 1.0, "Al154–C156": 2.82, "O169–O170": 2.62, "O169–H171": 1.61}, "bonded_neighbours_Å": {"Al154": "O169 1.78, O114 1.79, O128 1.87, C163 2.01", "C156": "H161 1.10, H160 1.10, O169 1.41, C155 1.52", "O169": "C156 1.41, Al154 1.78", "O170": "H172 0.96, H171 1.00", "H171": "O170 1.00"}, "bader_charges_e": {"Al154": 2.53, "C156": 0.61, "O169": -1.38, "O170": -1.22, "H171": 0.64}, "gap_eV": {"r²SCAN+rVV10": 4.54, "HSE06-D3(BJ)": 5.17}, "dipole_e_Å": 0.31}, {"state": "the surface after the step", "is": "a minimum", "lengths_Å": {"Al154–O169": 1.76, "C156–O169": 1.41, "Al154–C156": 2.83}, "bonded_neighbours_Å": {"Al154": "O169 1.76, O114 1.77, O128 1.86, C163 1.98", "C156": "H161 1.10, H160 1.10, O169 1.41, C155 1.52", "O169": "C156 1.41, Al154 1.76"}, "bader_charges_e": {"Al154": 2.52, "C156": 0.62, "O169": -1.39}, "gap_eV": {"r²SCAN+rVV10": 4.94, "HSE06-D3(BJ)": 5.56}, "band_edges_from_the_vacuum_eV": {"r²SCAN+rVV10": {"highest_filled": -5.75, "lowest_empty": -0.82}, "HSE06-D3(BJ)": {"highest_filled": -6.42, "lowest_empty": -0.86}}, "dipole_e_Å": 0.42}, {"state": "the leaving gas", "is": "a molecule of H₂O", "lengths_Å": {"H171–O170": 0.96}, "stiff_vibrations_per_cm": [1643, 3811, 3913], "bonded_neighbours_Å": {"O170": "H172 0.96, H171 0.96", "H171": "O170 0.96"}, "bader_charges_e": {"O170": -1.13, "H171": 0.57}, "homo_lumo_gap_eV": {"r²SCAN+rVV10": 7.22, "HSE06-D3(BJ)": 7.97}}]}, "structures": {"about": "Positions in Å of the reacting groups and the atoms that hold them, with the vacuum along +z. The slab is periodic in its plane, so two bonded atoms may be printed a cell apart. The minima and saddles are r²SCAN+rVV10's.", "the path's start": "O114 1.59 6.60 12.61; O121 0.73 4.31 12.66; O128 3.20 4.64 12.67; Al154 1.83 5.55 14.05; C155 -0.88 4.76 15.49; C156 0.34 5.69 15.42; H160 -0.02 6.73 15.33; H161 0.83 5.69 16.41; C163 3.36 6.22 15.22; O169 2.09 3.55 15.05; O170 3.39 2.89 15.06; H171 2.05 3.92 15.94; H172 3.89 3.44 14.42", "the saddle": "O114 1.61 6.58 12.63; O121 0.74 4.30 12.63; O128 3.22 4.64 12.67; Al154 1.97 5.48 14.02; C155 -0.85 4.80 15.53; C156 0.43 5.61 15.45; H160 0.20 6.65 15.14; H161 0.90 5.71 16.44; C163 3.40 6.29 15.23; O169 2.01 3.72 15.00; O170 3.26 2.68 15.06; H171 2.03 3.98 15.93; H172 3.91 3.20 14.57", "the path's end": "O114 1.63 6.56 12.65; O121 0.75 4.28 12.52; O128 3.30 4.63 12.75; Al154 2.22 5.52 13.98; C155 -0.80 4.52 15.92; C156 0.69 4.66 16.20; H160 0.91 5.69 16.52; H161 0.98 4.00 17.03; C163 3.34 6.51 15.32; O169 1.45 4.32 15.05; O170 2.25 1.84 15.19; H171 1.95 2.79 15.19; H172 3.05 1.82 15.71"}, "run_times": ["search for the lowest product with the learned potential PET-MAD and D3(BJ), 2 runs (172 to 176 atoms): 478 to 635 s each on 16 vCPUs (AMD EPYC).", "first guesses at the step's saddles with the learned potential PET-MAD and D3(BJ), 2 runs (172 to 176 atoms): 624 to 1,082 s each on 16 vCPUs (AMD EPYC).", "relaxations with a learned potential, and not DFT, 3 runs (168 to 172 atoms): 41 to 73 s each on one shared H100.", "checks of the proposed structures with the learned potential PET-MAD and D3(BJ), 3 runs (172 to 176 atoms): 42 to 630 s each on 8 vCPUs (AMD EPYC, Intel Xeon).", "r²SCAN+rVV10 relaxation in our DFT code, with the learned potential PET-MAD choosing the steps, 15 runs (154 to 172 atoms): 35 to 264 s each on 16 vCPUs (AMD EPYC, Intel Xeon).", "r²SCAN+rVV10 single point in our DFT code, with a search for lower electronic states, 18 runs (154 to 172 atoms): 39 to 159 s each on 16 vCPUs (AMD EPYC, AMD EPYC 9755, Intel Xeon, Intel Xeon 6975P-C).", "r²SCAN+rVV10 relaxation of a molecule in our DFT code, with the learned potential PET-MAD choosing the steps, 3 runs (3 to 22 atoms): 17 to 64 s each on 8 vCPUs (AMD EPYC).", "r²SCAN+rVV10 single point of a molecule in our DFT code, with a search for lower electronic states, 3 runs (3 to 22 atoms): 16 to 40 s each on 8 vCPUs (AMD EPYC).", "search for the step's paths with the learned potential PET-MAD and D3(BJ) (172 atoms): 24,600 s on 16 vCPUs (AMD EPYC).", "searches for saddles and their ends with a learned potential, and not DFT, 3 runs (172 atoms): 62 to 1,133 s each on one shared H100.", "turning groups about their bonds, with no energies: 3 s on 4 vCPUs (AMD EPYC).", "r²SCAN+rVV10 search for saddles and their ends in our DFT code, with the learned potential PET-MAD choosing the steps (172 atoms): 2,516 s on 16 vCPUs (Intel Xeon).", "rev-vdW-DF2 single point of a molecule in our DFT code, with a search for lower electronic states, 2 runs (3 to 4 atoms): 15 to 38 s each on 8 vCPUs (AMD EPYC, Intel Xeon).", "RPBE single point of a molecule in our DFT code, with a search for lower electronic states, 2 runs (3 to 4 atoms): 8 to 11 s each on 8 vCPUs (AMD EPYC, Intel Xeon).", "HSE06-D3(BJ) single point of a molecule in our DFT code, with a search for lower electronic states, 2 runs (3 to 4 atoms): 12 to 15 s each on 8 vCPUs (AMD EPYC).", "ωB97M-V single point of a molecule in our DFT code, with a search for lower electronic states, 2 runs (3 to 4 atoms): 37 to 55 s each on 8 vCPUs (AMD EPYC, Intel Xeon).", "rev-vdW-DF2 single point in our DFT code, with a search for lower electronic states (168 atoms): 61 s on 16 vCPUs (Intel Xeon).", "RPBE single point in our DFT code, with a search for lower electronic states (168 atoms): 38 s on 16 vCPUs (AMD EPYC).", "HSE06-D3(BJ) single point in our DFT code, with a search for lower electronic states (168 atoms): 19 s on one H200.", "ωB97M-V single point in our DFT code, with a search for lower electronic states (168 atoms): 27 s on one H200.", "rev-vdW-DF2 single points on 4 structures in our DFT code, with a search for lower electronic states (172 atoms): 191 s on 16 vCPUs (AMD EPYC).", "RPBE single points on 4 structures in our DFT code, with a search for lower electronic states (172 atoms): 166 s on 16 vCPUs (AMD EPYC).", "HSE06-D3(BJ) single points on 4 structures in our DFT code, with a search for lower electronic states (172 atoms): 64 s on one H100.", "ωB97M-V single points on 4 structures in our DFT code, with a search for lower electronic states (172 atoms): 123 s on one H100.", "r²SCAN+rVV10 force constants by finite differences in our DFT code, 5 runs (168 to 172 atoms): 786 to 2,300 s each on 16 vCPUs (AMD EPYC, Intel Xeon).", "r²SCAN+rVV10 force constants by finite differences in our DFT code, 2 runs (3 to 4 atoms): 39 to 62 s each on 8 vCPUs (AMD EPYC)."]}